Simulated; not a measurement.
{"formula": "Ag2MgInF7", "space_group": "Imma", "property": "point defect", "of": {"defect": "In vacancy"}, "method": {"name": "r²SCAN supercell at one k-point, searched from several starting structures in PBEsol, corrected for its size, and set against HSE06's band edges", "program": "VASP 6.6.1, with our DFT code for the band edges and the permittivity, and pydefect 0.10.1 for the correction"}, "notes": ["Each charge's spin was chosen at a k-point that splits degenerate levels, and in PBEsol unless another came close there, so a higher one may be the true one.", "The remaining notes are on the crystal's structure and ground state.", "r²SCAN puts Cu's and Ag's filled d levels too high, so such a compound's gap is typically 1 to 2 eV too narrow, and can close."], "caution": "Some of these results are doubtful; see the notes after them.", "values": {"stable_charges": null, "transition_levels": null, "formation_energy_with_fermi_level_at_valence_band_top_eV": null, "formation_energy_with_fermi_level_in_mid_gap_eV": null}, "structure": {"cell": {"a": 7.466, "b": 10.582, "c": 7.803}, "sites": [["Ag", "4a", 0, 0, 0], ["Ag", "4c", 0.25, 0.25, 0.25], ["Mg", "4d", 0.25, 0.25, 0.75], ["In", "4b", 0, 0, 0.5], ["F", "4e", 0, 0.25, 0.8153], ["F", "8h", 0, 0.1012, 0.269], ["F", "16j", 0.2073, 0.1191, 0.5709]], "relaxed_in": "r²SCAN", "starting_structure": "a calculated one from the Materials Cloud three-dimensional crystals database, as copied in the data set Massive Atomic Diversity"}, "ground_state": {"method": "r²SCAN", "program": "our DFT code", "energy_above_hull_meV_per_atom": 9, "magnetic_order": "none"}, "notes_on_the_results": {"notes": ["Charges from +1 to −3 were calculated, in a supercell of 88 atoms whose images lie 10.8 Å apart. There, at one mean-value k-point, away from Γ, VASP relaxed 24 defect structures with PBEsol, and then, with r²SCAN, the best at each charge that the defect held. A relaxation stops, often at its first step in the second functional, once it is predicted to gain under 4 meV more in the first or 8 meV in the second, and that gain is counted. One that runs out of steps may have up to 50 meV left. The size correction (after Kumagai and Oba) uses a static permittivity taken as 6 to 24 by axis. In our DFT code's perturbation theory with r²SCAN a polar vibration is too near zero in frequency to fix the permittivity, and that vibration is taken as real and very soft.", "The band edges are HSE06's, by our DFT code, 3.4 eV apart. Aligned by the mean electrostatic potential, HSE06's valence-band top lies 1.10 eV below r²SCAN's, and its conduction-band bottom 0.55 eV above r²SCAN's, whose gap is 1.79 eV with the supercell's settings. Unless it is said below, a deep level stays put while those edges move, so its depth changes by that edge's shift.", "The defect's levels aren't settled, since at a charge of +1 a run didn't finish or didn't settle, and at a charge of 0, −1 and −2 the whole cell rearranged. Started from the same rearrangement, the perfect supercell falls by 0.41 eV in PBEsol, so at the search's rough settings the crystal itself isn't stable.", "The study goes on without counting those runs of the defect, so none of the numbers below is settled. That leaves no calculated state at a charge of −2, though one there may be stable. It may lie far lower, so any formation energy below may be far too high, and any charge beyond those that were calculated is a guess. Started from the distortion around one of the defect's states, the perfect supercell falls by 0.41 eV in PBEsol, and each state's energy may hold a gain of that kind. As the Fermi level rises through the gap, the defect's charge goes from 0 to −1, then −3. (0/−1) lies 1.23 eV above the valence-band top and 2.21 eV below the conduction-band bottom. (−1/−3) isn't settled: at a charge of −2, a state that holds its hole may be missing. Whatever that state's energy, the charges −1 and −3 cross 1.86 eV above the valence-band top and 1.58 eV below the conduction-band bottom. The charge of −1 may not be stable at all, since the state at a charge of −2 may lie lower.", "At a charge of −3, its 6 nearest F (at first 2.07 to 2.10 Å away) move by 0.2 to 0.9 Å outwards. At a charge of −1, with two unpaired electrons, its 6 nearest F (at first 2.07 to 2.10 Å away) move by 0.3 to 0.7 Å outwards. At a charge of 0, with three unpaired electrons, its 6 nearest F (at first 2.07 to 2.10 Å away) move by 0.3 to 0.7 Å outwards.", "Formation energy, not settled: 1.33 eV with the Fermi level in mid-gap (1.82 eV at the valence-band top and −3.54 eV at the conduction-band bottom), under the conditions of growth that favour the defect most, with a chemical potential, counted from the element at 0 K, of −6.54 eV for In, in equilibrium with solid Ag₂InF₅ from Alexandria, solid AgF₂ from the Materials Project and solid InF₃ from the Materials Project. Under the conditions that favour it least, it costs 2.25 eV more. Where the energy is below zero, the defect would form until it had moved the Fermi level. These energies put the crystal 9 meV per atom above its competing phases of other formulas, which is within the functional's error, so it is taken as level with them, which narrows the chemical potentials' range or fixes them.", "At a charge of 0 the defect can capture an electron from the conduction-band bottom, which frees 2.21 eV. Its luminescence isn't settled, since its levels aren't, so these numbers are only for information. The atoms then move, by 2.3 amu^½ Å in mass-weighted distance, and give 0.51 eV to phonons, so the emission peaks at 1.70 eV. Of that relaxation, 0.43 eV is the correction for the cell's size, mostly for the ions' polarisation beyond it. The motion and its forces are only those within the cell. They relax too little within the cell for the phonons' energy to be told from noise, but by a classical estimate the band is 0.38 eV wide at half its height at 300 K. As it came, that energy is 37 meV, for a Huang–Rhys factor of 13.7, which is only for information. The two states' parabolas cross 1.4 eV up, which is the classical barrier to capture without light. Any error in HSE06's gap passes into these energies.", "At a charge of +1, 0, −1 and −2 at least one starting structure didn't settle, or rearranged the whole cell, and is left out. At a charge of −1 or above, the vacancy's holes can bond the anions around it in many ways. So further starting structures brought those anions together, or moved one towards the empty site. The most promising new structures, if any, were also relaxed in r²SCAN, and count where it finds them clearly lower. A still lower one isn't ruled out. Not every starting structure settled in the search for a distortion that traps a hole at a charge of −3, so a lower state at a charge of −2 may have been missed.", "These further numbers aren't settled. States at a charge of −1 and −2 aren't counted, since the whole cell rearranged. If they are counted, then by r²SCAN's own states, at +1, 0, −1, −2 and −3, (0/−1) lies 1.18 eV above the valence-band top, (−1/−2) lies 1.41 eV above the valence-band top and (−2/−3) lies 1.08 eV below the conduction-band bottom. A rearranged cell's energy may include the 0.41 eV that the perfect supercell gains too. The formation energy in mid-gap is then 0.97 eV, under the conditions of growth that favour the defect most. At a charge of −2 the search for a trapped hole found one that is bound by 2.80 eV, but without the hole that structure relaxes in PBEsol to 0.60 eV below the counted one at −3."], "on_the_method": {"known_error": "This sort of defect wasn't checked systematically, but donors' levels deeper than 0.1 eV were 0.4 eV from measured ones on average, and anion vacancies' 0.6 eV; formation energies were 0.5 eV off for Schottky and Frenkel pairs, nearly all in halides, and a like calculation of neutral oxygen vacancies was 0.8 eV off."}}, "run_times": {"this_property": ["Our DFT code, r²SCAN single point (22 atoms, 3×3×3 k-mesh): 9 s on 4 vCPUs (AMD EPYC).", "Our DFT code, HSE06 single point with band energies (22 atoms, 3×3×3 k-mesh, bands at 1 k-point): 73 s on 16 vCPUs (AMD EPYC).", "Our DFT code, r²SCAN single point with band energies (22 atoms, 4×4×4 k-mesh, bands at 4 k-points): 15 s on 4 vCPUs (AMD EPYC).", "Our DFT code, r²SCAN DFPT Γ-point phonons, permittivity and Born charges with their ground state (22 atoms, 48 k-points, further k-points of its own for the field's response): 1.9 min on 16 vCPUs (AMD EPYC).", "pydefect, finite-size charge corrections, 29 runs: 2 to 4 s each on 4 vCPUs, summing to 79 s.", "Its runs, timed or not, include those on the perfect crystal, and any on an element, but not those behind its hull of competing phases."]}}